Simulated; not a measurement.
{"formula": "ScHf2Ga9", "space_group": "P4/mmm", "property": "electric field gradients and quadrupole couplings", "method": {"name": "r²SCAN", "program": "dft", "known_error": "In our tests on 74 crystals, 83 quadrupole couplings of various elements lay typically 10% from the measured ones, and within 25% four times in five, though small ones can be far off."}, "notes": ["The gradients are for atoms at rest. Vzz is the tensor's principal value of largest size. A coupling is the size of eQVzz/h, for the isotope's tabulated quadrupole moment Q (Stone, IAEA, INDC(NDS)-0833, 2021). A site's number counts its element's sites in the structure's order.", "Spin–orbit coupling is left out, which can move the gradients at and beside Hf. In our tests it moved some heavy elements' by next to nothing, and Bi's in Bi₂Se₃ by over half."], "caution": "Some of these results are doubtful; see the notes after them.", "structure": {"cell": {"a": 4.063, "c": 12.201}, "sites": [["Sc", "1a", 0, 0, 0], ["Hf", "2g", 0, 0, 0.3342], ["Ga", "1c", 0.5, 0.5, 0], ["Ga", "2e", 0, 0.5, 0.5], ["Ga", "2h", 0.5, 0.5, 0.3326], ["Ga", "4i", 0, 0.5, 0.1658]], "relaxed_in": "r²SCAN", "starting_structure": "a calculated one from the Alexandria database"}, "values": {"sites": {"Sc": {"Vzz_1e21_V_per_m2": 0.62, "asymmetry": 0.0, "isotope": "45Sc", "quadrupole_coupling_size_MHz": 3.29, "highest_NQR_line_MHz": 0.704}, "Hf": {"Vzz_1e21_V_per_m2": -1.59, "asymmetry": 0.0, "isotope": "177Hf", "quadrupole_coupling_size_MHz": 130, "highest_NQR_line_MHz": 27.8}, "Ga1": {"Vzz_1e21_V_per_m2": 6.46, "asymmetry": 0.0, "Vzz_axis": "along c", "isotope": "69Ga", "quadrupole_coupling_size_MHz": 26.7, "highest_NQR_line_MHz": 13.3}, "Ga2": {"Vzz_1e21_V_per_m2": 8.17, "asymmetry": 0.03, "Vzz_axis": "at right angles to c", "isotope": "69Ga", "quadrupole_coupling_size_MHz": 33.8, "highest_NQR_line_MHz": 16.9}, "Ga3": {"Vzz_1e21_V_per_m2": 8.3, "asymmetry": 0.0, "Vzz_axis": "along c", "isotope": "69Ga", "quadrupole_coupling_size_MHz": 34.3, "highest_NQR_line_MHz": 17.2}, "Ga4": {"Vzz_1e21_V_per_m2": 7.29, "asymmetry": 0.02, "Vzz_axis": "at right angles to c", "isotope": "69Ga", "quadrupole_coupling_size_MHz": 30.1, "highest_NQR_line_MHz": 15.1}}}, "ground_state": {"method": "r²SCAN", "program": "dft", "energy_above_hull_meV_per_atom": 24, "magnetic_order": "none"}, "notes_on_the_results": {"notes": ["By Löwdin's projections, Ga2's p orbital along the axis of Vzz holds 0.58 electrons, and the two across it 0.76 each on average; Ga3's p orbital along the axis of Vzz holds 0.58 electrons, and the two across it 0.75 each on average; Ga4's p orbital along the axis of Vzz holds 0.59 electrons, and the two across it 0.76 each on average. These counts move charge from anions to cations, so they compare only between sites with like neighbours, and to about 0.03 electron. In our tests an imbalance of under 0.2 electron followed the gradient poorly.", "At Sc and Hf, a coarser mesh of k-points may change the gradient by up to a quarter, or by 0.04 × 10²¹ V/m² where it is small."]}, "run_times": {"this_property": ["r²SCAN single point with electric field gradients (12 atoms, 968 k-points): 16 s on 16 vCPUs (AMD EPYC).", "r²SCAN single point with electric field gradients (12 atoms, 432 k-points): 27 s on 4 vCPUs (AMD EPYC).", "r²SCAN single point (12 atoms, 432 k-points): 41 s on 4 vCPUs (AMD EPYC).", "Together these used 8.8 vCPU-minutes."]}}